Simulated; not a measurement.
{"formula": "Bi2MgS4", "space_group": "C2/m", "property": "lattice thermal conductivity", "of": {"temperature_K": 600}, "method": {"name": "the phonons' Boltzmann equation with three-phonon, four-phonon and isotope scattering, and wave-like tunnelling between branches, on forces from r²SCAN", "program": "The DFT code, phono3py 4.13 and FourPhonon 1.3, with our own scripts for the force constants", "known_error": "In our tests near 300 K, some in PBEsol, crystals that were too anharmonic for this method or had imaginary modes came out at 0.3 to 4 times the measured value."}, "notes": ["The crystal is taken as perfectly ordered, and any mixing of its elements on one kind of site, as in a solid solution, would usually lower the conductivity, and greatly if their masses differ widely.", "An element's sites are numbered in the order in which the structure lists them.", "Wavevectors q are in the reciprocal axes of the conventional cell.", "The vibrations are calculated without spin–orbit coupling, which can shift them with such heavy atoms.", "The remaining notes are on the crystal's structure and ground state.", "Without spin–orbit coupling, the gap in r²SCAN of a compound of Pb, Bi or Po can be far wider than the real one, as it is in PbTe and Bi₂Te₃.", "With spin–orbit coupling a gap in r²SCAN is usually too narrow, so it needn't be nearer the real one than the gap without."], "caution": "Some of these results are doubtful; see the notes after them.", "values": {"conductivity_W_per_m_K": null}, "structure": {"cell": {"a": 12.774, "b": 3.919, "c": 15.033, "beta": 114.83}, "sites": [["Bi", "4i", 0.222, 0, 0.37], ["Bi", "4i", 0.3532, 0, 0.1367], ["Mg", "2a", 0, 0, 0], ["Mg", "2c", 0, 0, 0.5], ["S", "4i", 0.0099, 0, 0.1717], ["S", "4i", 0.1659, 0, 0.6766], ["S", "4i", 0.3441, 0, 0.9605], ["S", "4i", 0.3936, 0, 0.5476]], "relaxed_in": "r²SCAN", "starting_structure": "a calculated one from the Open Quantum Materials Database"}, "ground_state": {"method": "r²SCAN", "program": "dft", "energy_above_hull_meV_per_atom": 0, "magnetic_order": "none"}, "notes_on_the_results": {"notes": ["The conductivity isn't settled, since at 600 K the calculated widths of its phonons are on average 8.2% of their frequencies, and we trust this perturbation theory only up to 8%. The fitted force constants give no imaginary phonon.", "The solution itself came to 1.07 W/(m K), as a mean over directions. That and the figures below may be far off, and count as no values. In our tests, crystals that were too anharmonic mostly came out at 0.4 to 0.9 times their measured conductivities, but CuI at 4 times. The force constants were fitted to the forces in 100 randomly displaced supercells, with Born charges found by perturbation theory with r²SCAN.", "By direction, the solution came to 0.95 W/(m K) along a, 1.78 along b and 0.53 along c, and its principal values are 0.47, 0.96 and 1.78. The lowest lies 4° from the normal to a and b.", "The heat capacity is 1.67 MJ/(m³ K). In displacements as large as classical thermal motion's, the cubic forces are 26% of the harmonic ones. The strongest bonds set that figure, which says little of a loosely held atom. Over all the modes, most of which carry little heat, the phonons' widths are on average 8.2% of their frequencies. Four-phonon collisions make 18% of the scattering of those that carry the heat.", "Half of the heat is carried by phonons below 39 cm⁻¹, and nine tenths below 148, in a spectrum that reaches 346. Half is carried by free paths of over 6.4 nm, in modes that hold 2.0% of the heat capacity. Half is carried by phonons that are faster than 1.7 km/s, and half by those that live longer than 3.9 ps. These medians follow whichever modes still carry the heat, so more scattering can raise them. Those figures are of the mean over directions. In the worst one, half of the heat is carried by modes that hold 0.34% of the heat capacity, and the carriers' velocities have a median component that way of 0.82 km/s, and their lifetimes a median of 5.3 ps. In the best, those are 2.3%, 1.5 km/s and 3.1 ps.", "By frequency, in steps of 20 cm⁻¹ from zero, the shares of the heat are 20, 33, 21, 8, 4, 1, 2, 3, 2 and 2%, with 5% above 200. By branch, counted from the lowest at each wavevector, the first 6 carry 18, 14, 13, 13, 5 and 6%, and the other 36 together 32%.", "These are the 8 modes with the largest shares of the heat on this mesh of 450 wavevectors, each with its number of equivalent wavevectors, its frequency, speed and lifetime, and their joint share: branch 2 at q = (1/5, 1/15, 0), ×4, 17 cm⁻¹, 2.1 km/s, 26 ps, 2.4%; branch 3 at q = (0, 1/15, 0), ×2, 23 cm⁻¹, 3.9 km/s, 11 ps, 2.0%; branch 1 at q = (1/5, 0, 0), ×2, 12 cm⁻¹, 2.1 km/s, 33 ps, 1.8%; branch 3 at q = (0, 0, 1/3), ×2, 17 cm⁻¹, 2.3 km/s, 21 ps, 1.8%; branch 4 at q = (1/5, 0, −1/3), ×2, 23 cm⁻¹, 2.8 km/s, 13 ps, 1.7%; branch 2 at q = (1/5, 1/15, −1/3), ×4, 20 cm⁻¹, 2.0 km/s, 16 ps, 1.6%; branch 1 at q = (1/5, 1/15, 0), ×4, 14 cm⁻¹, 1.8 km/s, 22 ps, 1.6%; branch 4 at q = (1/5, 0, 0), ×2, 19 cm⁻¹, 3.2 km/s, 13 ps, 1.6%. The modes nearest Γ also stand for the longer waves that the mesh misses, so their shares, and those of the lowest frequencies, depend on the mesh. The four-phonon rates are sampled at random, so the lifetime and share of a mode that is scattered mostly that way can be far off.", "It would be 18% higher without four-phonon scattering, the same with one isotope of each element, and 3% lower by relaxation times, which treat every collision as resisting the flow. Tunnelling between modes gives 30% of it, or 0.32 W/(m K), which is left out of the shares of the heat above. Our own correction for the longest sound waves, which phono3py's mesh samples poorly, gives 7% of the conductivity. In grains of 100 nm, whose walls scatter every phonon, it is 0.98 W/(m K), or 92% as much. That includes 0.32 W/(m K) of tunnelling, which was calculated again with the walls' scattering added to the modes' widths. Of the heat in those grains, tunnelling aside, half is carried below 42 cm⁻¹ and nine tenths below 160, and the lowest three branches carry 40%. With tunnelling, the conductivity within such a grain is 0.84 W/(m K) along a, 1.65 along b and 0.48 along c. Tunnelling isn't calculated again for the mean values without four-phonon scattering and with one isotope of each element, but is held at 0.32 W/(m K).", "By the fitted force constants, the lowest optical mode at Γ is 9 cm⁻¹, moving the atoms mostly along b, with 75% of its kinetic energy on Bi (41% on Bi2 and 34% on Bi1) and 21% on S; and the lowest mode of the waves that double the cell, at q = (0, 0, 1/2), is 5 cm⁻¹, moving the atoms mostly along b, with 71% of its kinetic energy on Bi (68% on Bi1) and 24% on S (12% on S4 and 12% on S2). Under 40 cm⁻¹ the fit can be off by tens of cm⁻¹, and can hide a weak instability. A mode can be low because its atoms are heavy, so these shares needn't show which atom is held most loosely.", "At 600 K its phonons are strongly damped. Heat then also shifts their frequencies, which is left out, and can change the value by a third or more.", "In its harmonic spectrum, by frozen waves, a mode at Γ or on the zone's boundary is too soft, beside the calculation's noise, to be sure of its frequency or that it's real."]}, "run_times": {"this_property": ["Drawing of randomly displaced supercells: 1 s on 4 vCPUs (AMD EPYC).", "r²SCAN single point, 104 runs: from 7 s (42 atoms, 2×2×2 k-mesh) to 41 s (70 atoms, 16 k-points) on 16 vCPUs (AMD EPYC), summing to 27 min.", "r²SCAN DFPT permittivity and Born charges with their ground state (14 atoms, 54 k-points, further k-points of its own for the field's response): 37 s on 16 vCPUs (AMD EPYC).", "phono3py and FourPhonon, phonon Boltzmann transport with three-phonon scattering and randomly sampled four-phonon processes, after a fit of force constants to given forces (14 atoms, 450 three-phonon q-points): 5.3 min on 16 vCPUs (AMD EPYC).", "Together these used 8.8 vCPU-hours."]}}